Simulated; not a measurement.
{"formula": "In2Te3", "space_group": "Imm2", "property": "an insulator's band gap by Slater's half-occupation idea, a semilocal stand-in for GW", "method": {"name": "the DFT-1/2 method, starting from the crystal as relaxed in r²SCAN+rVV10", "program": "VASP 6.6.1; Quantum ESPRESSO 7.5 for the free atoms' tabulated potentials", "run_in": "PBEsol-1/2", "in_general": "Ferreira, Marques and Teles's method (2008) adds to PBEsol the change in an atom's potential on losing half an electron, cut off to give the widest gap. It is self-consistent, without spin–orbit coupling. Against Tran and Blaha's measured gaps (2017), ours average 0.3 eV too wide for 32 semiconductors (at worst 1.0), and too narrow for five wide-gap oxides (0.5), seven wide-gap halides (1.0), and copper(I) oxide and halides (0.9). Quantum ESPRESSO's atomic code gives that change in the potential, and VASP the levels. Our own scripts trim the change, add it to the PAW data, choose the shells and radii, and find the band edges.", "caveats": ["Its base functional and its rule for d shells were kept here partly because the alternatives overshot measured gaps further, and this crystal may have been among those compared.", "The real crystal is zinc blende with a third of its In sites empty, at random or in a large superstructure. This is a small ordered model of it, in Imm2."]}, "structure": {"cell": {"a": 4.377, "b": 13.18, "c": 6.246}, "sites": [["In", "4d", 0, 0.16, 0], ["Te", "2a", 0, 0, 0.2784], ["Te", "4d", 0, 0.3502, 0.2086]], "relaxed_in": "r²SCAN+rVV10", "starting_structure": "a calculated one from the Materials Project"}, "values": {"band_gap_in_PBEsol-1/2_in_eV": 0.86, "excess_of_the_least_direct_gap_over_the_band_gap_in_PBEsol-1/2_in_eV": 0.05}, "notes_on_the_results": {"notes": ["Band gap in PBEsol-1/2, by VASP, on the structure that r²SCAN+rVV10 gave: 0.86 eV, indirect, from the zone-boundary point k = (0, 1, 0) to Γ. The least direct gap is 0.91 eV, at Γ. Here k is in the reciprocal axes of the conventional cell.", "In plain PBEsol, the valence top's projection on the atoms' orbitals is 96% Te p. Half an electron was taken from Te 5p.", "The radius was scanned on a coarser k-mesh, where plain PBEsol gives a gap of 0.11 eV. With Te 5p's potential cut off at 1.81, 2.12 and 2.47 Å, the gap is 0.62, 0.84 and 0.78 eV, so 2.22 Å was taken, at the peak of a curve through those.", "With the correction, the projection is 97% Te p at the valence top, and 47% In s, 30% Te p and 20% Te s at the conduction bottom.", "Band gap in r²SCAN+rVV10 itself, by our DFT code in the ground state: 0.56 eV, indirect, from the zone-boundary point k = (0, 1, 0) to Γ."]}, "run_times": {"this_calculation": ["VASP, PBEsol-1/2 ground state and band-edge search, with the coarser runs that choose the correction (5 atoms, 120 k-points): 70 s on 16 vCPUs (AMD EPYC)."]}}